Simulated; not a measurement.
{"formula": "Ta2AuAl", "space_group": "I4/mmm", "property": "surface energy and work function", "of": {"face": "(1 0 1)", "termination": "half a plane of Au, with Ta at 0.89 Å beneath it as cut"}, "method": {"name": "r²SCAN on a slab", "program": "dft", "known_error": "In our r²SCAN tests, work functions were 0.2 eV too low on average and up to 0.7 (37 faces of 16 crystals), and five elements' mean surface energies within 21% of measurement; compounds' are untested."}, "notes": ["The surface stress is rough: in our test on one face of a metal, it went from 0.8 to 1.9 N/m with the mesh and the thickness.", "The cut leaves half of one plane on each side, and a face that ends in a whole plane can have very different values.", "The cut breaks 21.3 Ta–Au (2.94 Å), 10.7 Au–Al (2.77 Å), 10.7 Ta–Al (2.94 Å) and 10.7 Ta–Ta (2.77 Å) bonds per nm², for the two new faces together.", "The slab is bare and stoichiometric. A learned potential (PET-OMat) chose its cut and starting positions, from which r²SCAN relaxed it. A reconstruction may have been missed, and no other thickness was tried.", "The values leave out spin–orbit coupling."], "values": {"surface_energy_J_per_m2": 2.59, "work_function_eV": 4.23, "tensile_surface_stress_averaged_over_directions_N_per_m": 2.7, "outer_atoms_move_out_from_slab_middle_A": {"Au": -0.22}}, "structure": {"cell": {"a": 3.911, "c": 8.764}, "sites": [["Ta", "4d", 0, 0.5, 0.25], ["Au", "2a", 0, 0, 0], ["Al", "2b", 0, 0, 0.5]], "relaxed_in": "r²SCAN", "starting_structure": "a calculated one from the Alexandria database", "slab": {"atoms": 32, "thickness_A": 14.3, "surface_cell": {"a": 5.18, "b": 7.58, "gamma": 107.1}}}, "ground_state": {"method": "r²SCAN", "program": "dft", "energy_above_hull_meV_per_atom": 37, "magnetic_order": "none"}, "notes_on_the_results": {"notes": ["Another cut of this face gives 2.64 J/m², as the mean of its two sides.", "Another cut of this face gives 2.55 J/m², as the mean of its two sides.", "The remaining notes are on the crystal's structure and ground state.", "The crystal's relaxation began in space group Immm with 4 atoms in the primitive cell, and ended within 0.03 Å of the higher symmetry of space group I4/mmm."]}, "run_times": {"this_property": ["The learned potential PET-OMat, first guess at the structure, which DFT may not use (4 atoms): 9 s on 4 vCPUs (AMD EPYC).", "The learned potential PET-OMat, screening and relaxations of candidate slabs, 3 runs (at most 112 atoms): from 21 s (1 face) to 2.2 min (13 faces) on 16 vCPUs (AMD EPYC), summing to 3.1 min.", "r²SCAN relaxation in a fixed cell, 5 runs (cell with vacuum): from 18 s (16 atoms, 100 k-points, 5 steps) to 68 s (32 atoms, 35 k-points, 5 steps) on 16 vCPUs, summing to 3.4 min.", "r²SCAN single point, 5 runs: from 30 s (28 atoms, 110 k-points, cell with vacuum) to 78 s (32 atoms, 88 k-points, cell with vacuum) on 16 vCPUs, summing to 4.3 min.", "r²SCAN single point, 4 runs: from 47 s (4 atoms, 2,940 k-points) to 2.4 min (16 atoms, 196 k-points, cell with vacuum) on 4 vCPUs (Intel Xeon), summing to 5.6 min.", "Together these used 3.3 vCPU-hours.", "These runs were for 5 cuts of its faces together."]}}